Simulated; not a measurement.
{"formula": "Rb4La3ScSe8", "space_group": "R-3m", "property": "spin–orbit splittings at the band edges", "method": {"name": "r²SCAN with spin–orbit coupling", "program": "dft", "known_error": "In our tests on 11 semiconductors with no atom heavier than tellurium, r²SCAN's split-off energies were typically 5% under the measured ones (in Carrier and Wei, arXiv:cond-mat/0403409), while its gaps are usually too narrow, and its spin splittings have had only one test against measurement (Sakano et al., arXiv:1205.3005)."}, "notes": ["The bands, and so the gap, were made self-consistent with spin–orbit coupling, with no atom moved.", "The crystal has an inversion, which with time reversal keeps every level twofold, so no band's spins are split.", "The remaining notes are on the crystal's structure and ground state.", "The gap in r²SCAN+rVV10 is typically 20 to 30% too narrow, by our tests."], "values": {"r²SCAN_gap_without_the_coupling_eV": 2.24, "r²SCAN_gap_with_the_coupling_eV": 2.1, "valence_top_at": "Γ", "conduction_bottom_at": "Γ", "valence_spin_splitting_meV": 0, "valence_spin_splitting_coefficient_α_eV_Å": 0, "conduction_spin_splitting_meV": 0, "conduction_spin_splitting_coefficient_α_eV_Å": 0}, "structure": {"cell": {"a": 8.667, "c": 23.666}, "sites": [["Rb", "3a", 0, 0, 0], ["Rb", "9e", 0.5, 0, 0], ["La", "9d", 0.5, 0, 0.5], ["Sc", "3b", 0, 0, 0.5], ["Se", "6c", 0, 0, 0.2361], ["Se", "18h", 0.1561, 0.8439, 0.5658]], "relaxed_in": "r²SCAN+rVV10", "starting_structure": "a calculated one from the Alexandria database"}, "ground_state": {"method": "r²SCAN+rVV10", "program": "dft", "energy_above_hull_meV_per_atom": 26, "magnetic_order": "none"}, "notes_on_the_results": {"notes": ["Without the coupling, the conduction edge at Γ has three levels within 141 meV. With it, the second pair of levels there lies 139 meV higher than the first, and the third 145 meV higher. The closest fit to one threefold level has a split-off energy of 9.5 meV. That doesn't count as a value, since they may be unrelated f levels of La.", "Without the coupling, the valence edge isn't a threefold level that lies clear of the other bands, so it gets no split-off energy."]}, "run_times": {"this_property": ["r²SCAN single point, 2 runs (16 atoms): 16 s (25 k-points) and 32 s (108 k-points) on 4 vCPUs (Intel Xeon).", "r²SCAN single point with band energies (16 atoms, 25 k-points, bands at 28 k-points): 10 s on 16 vCPUs (Intel Xeon).", "r²SCAN single point with band energies (16 atoms, 25 k-points, bands at 3 k-points): 14 s on 4 vCPUs (Intel Xeon).", "r²SCAN+SOC single point with band energies (16 atoms, 25 k-points, with a search for the band edges over many further k-points): 19 s on 16 vCPUs (AMD EPYC).", "Together these used 12 vCPU-minutes."]}}